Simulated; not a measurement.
{"formula": "MgRuPtGa", "space_group": "F-43m", "property": "Bader charges", "method": {"name": "r²SCAN, with Bader's analysis of the density", "program": "our DFT code", "known_error": "In our tests on over 100 crystals, our DFT code's and VASP's mean charges of an element differed by 0.01 e in the median, and by about 0.3 e at most, in perchlorates, where our DFT code's match a calculation with all the electrons."}, "notes": ["A Bader charge is not an oxidation state: in a salt it's usually smaller, and in an alloy it also counts how the atoms share the space.", "Our own script averages the atoms' charges, and gives any maximum of the density on a bond between two like atoms of a non-metal or metalloid to those atoms.", "Electrons between the atoms, as in an electride, count as an atom's unless the density has a maximum there.", "The values leave out spin–orbit coupling."], "values": {"mean_charges_e": {"Mg": 1.62, "Ru": -0.73, "Pt": -1.47, "Ga": 0.58}, "mean_basin_volumes_Å3": {"Mg": 4.7, "Ru": 18.7, "Pt": 22.0, "Ga": 11.5}}, "structure": {"cell": {"a": 6.107}, "sites": [["Mg", "4a", 0, 0, 0], ["Ru", "4c", 0.25, 0.25, 0.25], ["Pt", "4d", 0.75, 0.75, 0.75], ["Ga", "4b", 0.5, 0.5, 0.5]], "relaxed_in": "r²SCAN", "starting_structure": "a calculated one from the Alexandria database"}, "ground_state": {"method": "r²SCAN", "program": "our DFT code", "energy_above_hull_meV_per_atom": 71, "magnetic_order": "none"}, "run_times": {"this_property": ["Our DFT code, r²SCAN single point with Bader charges (4 atoms, 16×16×16 k-mesh): 16 s on 4 vCPUs (Intel Xeon)."]}}